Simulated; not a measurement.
{"formula": "Sr2LaRh4Sb3", "space_group": "P-4m2", "property": "orbital make-up of the electronic states", "method": {"name": "r²SCAN, with Löwdin's projections of the states", "program": "our DFT code", "known_error": "In our tests on 61 crystals, our DFT code and VASP agreed within 0.05 eV on a centre and 1 point on a share nine times in ten, but another choice of orbitals often changes a share by 10 to 60% of itself, and typically moves a centre by 0.1 eV, or by 0.3 for an early metal's d and 0.7 for a metal's p."}, "notes": ["Our DFT code projects the states on free atoms' orbitals, made orthogonal by Löwdin's method, and our own script averages over energy, so counts and shares are approximate.", "A shell's centre is the mean energy of the middle 80% of its filled states, over all its element's atoms, and its marks are the means around their 10% and 90% points. Its count includes its share of the bonds, so a formally empty shell has one too.", "Energies are from the Fermi level, and states are counted down to −12 eV, or −17 for La 5d, Sb 5s and Sb 5p. A shell may have gaps between its marks, so its centre is a mean and needn't be a level. Weight in a distant band can pull a mark far out, and the centre too.", "Densities of states are of both spins, and are converged to about 5%, except beside narrow peaks and in dips. Those at the Fermi level are averaged over about 0.1 eV, so beside a steep edge they take in its tail.", "The rest of the states lies in shells that aren't named, such as most elements' outer s, or in no orbital, as between the atoms. Most metals' empty p shells aren't projected on, so their neighbours' counts and shares take in part of that weight.", "The empty d shell of Sr is projected on for the shares, and not for the counts.", "The d shells of Sr and La are wide enough to take in part of the neighbours' states, so their weight in the filled states and at the Fermi level can be too high.", "The f shell of La is empty in the free atom, so its count is mixed in from other states, and its weight in the filled states and at the Fermi level depends much on the projection.", "These states are calculated without spin–orbit coupling, which would split Sb 5p."], "caution": "The crystal's structure or ground state is in some doubt; see the notes after the results.", "structure": {"cell": {"a": 4.592, "c": 11.031}, "sites": [["Sr", "2g", 0, 0.5, 0.2719], ["La", "1a", 0, 0, 0], ["Rh", "1c", 0.5, 0.5, 0.5], ["Rh", "1d", 0, 0, 0.5], ["Rh", "2g", 0, 0.5, 0.8578], ["Sb", "1b", 0.5, 0.5, 0], ["Sb", "2g", 0, 0.5, 0.6231]], "relaxed_in": "r²SCAN", "starting_structure": "a calculated one from the Alexandria database"}, "values": {"filled_shells": {"La 5d": {"electrons_per_atom": 2.4, "centre_eV": -2.75, "lower_mark_eV": -6.3, "upper_mark_eV": -0.7}, "La 4f": {"electrons_per_atom": 0.3, "centre_eV": -2.03, "lower_mark_eV": -3.6, "upper_mark_eV": -0.5}, "Rh 4d": {"electrons_per_atom": 8.6, "centre_eV": -2.42, "lower_mark_eV": -4.2, "upper_mark_eV": -1.1}, "Sb 5s": {"electrons_per_atom": 1.6, "centre_eV": -10.04, "lower_mark_eV": -10.6, "upper_mark_eV": -6.8}, "Sb 5p": {"electrons_per_atom": 3.6, "centre_eV": -3.52, "lower_mark_eV": -5.0, "upper_mark_eV": -0.7}}, "states_at_the_fermi_level_per_eV_per_atom": 0.48, "mean_states_per_eV_per_atom_in_ranges_from_the_fermi_level": {"−1.5 to 0 eV": 0.56, "−0.3 to 0 eV": 0.54, "0 to 0.3 eV": 0.56, "0 to 1.5 eV": 0.52}, "shares_at_the_fermi_level_percent": {"Rh 4d": 42, "Sb 5p": 25, "Sr 4d": 15, "La 5d": 6, "Sb 5s": 2, "La 4f": 1, "the rest": 10}, "states_at_the_fermi_level_per_eV_per_atom_of_its_element": {"Sr 4d": 0.37, "La 5d": 0.28, "La 4f": 0.041, "Rh 4d": 0.5, "Sb 5s": 0.024, "Sb 5p": 0.39}}, "ground_state": {"method": "r²SCAN", "program": "our DFT code", "energy_above_hull_meV_per_atom": 36, "magnetic_order": "ferromagnetic", "kind_of_order_is_decided_in_this_method": false}, "notes_on_the_results": {"notes": ["Within 1.5 eV of the Fermi level the density of states, per eV and atom and averaged over about 0.1 eV, is highest (0.73) at +0.60 eV. Within 1.5 eV of the Fermi level it is lowest (0.29) at +1.20 eV.", "The remaining notes are on the crystal's structure and ground state.", "The magnetic order is undecided, since the lowest states are too close to rank with confidence. DFT often gives a metal weak moments that the real one lacks, so this one's may not be real."]}, "run_times": {"this_property": ["Our DFT code, r²SCAN single point with density of states, 2 runs (10 atoms, 256 k-points, 1,176-point k-mesh for the density of states, spin-polarised): 71 s to 2.0 min each on 16 vCPUs (AMD EPYC).", "Of these, the runs added for the analysis of the shells (methods run: r²SCAN) used 32 vCPU-minutes.", "Of these, the runs added for the analysis of the Fermi level (methods run: r²SCAN) used 19 vCPU-minutes.", "A calculation may also rest on runs that weren't added for it."]}}